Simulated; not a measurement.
{"formula": "Mg30NiCoO32", "space_group": "P4/mmm", "property": "orbital make-up of the electronic states", "method": {"name": "r²SCAN+U (U = 2.4 eV on Ni and 2.3 eV on Co), with Löwdin's projections of the states", "program": "our DFT code", "known_error": "In our tests on eleven compounds of Cr to Ni, VASP's U, which acts on other orbitals than our DFT code's, gave the d states 1 to 9 points more of the valence edge, in one made the lowest empty state another band's, and moved the d states' centre up by up to 0.4 eV and the anion's p down by up to 0.6 in the five where those were compared, while another choice of orbitals often changes a share by 10 to 60% of itself."}, "notes": ["Our DFT code projects the states on free atoms' orbitals, made orthogonal by Löwdin's method, and our own script averages over energy, so counts and shares are approximate.", "A shell's centre is the mean energy of the middle 80% of its filled states, over all its element's atoms, and its marks are the means around their 10% and 90% points. Its count includes its share of the bonds, so a formally empty shell has one too.", "What a shell has below the lowest energy that is counted, as in the 2s bands of N, O and F, is left out, so its count can be short.", "Energies are from the valence-band top, and states are counted down to −12 eV. A shell may have gaps between its marks, so its centre is a mean and needn't be a level. Weight in a distant band can pull a mark far out, and the centre too.", "The U lowers the filled states of the shell that it acts on and raises the empty ones, so these figures depend on its size.", "The shares of the highest filled and the lowest empty state are means over any states that are degenerate with them. Those within 0.3 eV can differ, since a flatter band nearby can outweigh that state.", "The rest of the states lies in shells that aren't named, such as most elements' outer s, or in no orbital, as between the atoms. Most metals' empty p shells aren't projected on, so their neighbours' counts and shares take in part of that weight.", "The remaining notes are on the crystal's structure and ground state.", "In our tests on oxides, the gap in r²SCAN with a U missed measured ones by 0.5 eV on average, and was about as often too wide as too narrow.", "r²SCAN+U can choose the wrong magnetic order, or give one to a crystal that really has none."], "caution": "The crystal's structure or ground state is in some doubt; see the notes after the results.", "structure": {"cell": {"a": 8.411, "c": 8.411}, "sites": [["Mg", "1a", 0, 0, 0], ["Mg", "1c", 0.5, 0.5, 0], ["Mg", "2e", 0, 0.5, 0.5], ["Mg", "2f", 0, 0.5, 0], ["Mg", "4j", 0.25, 0.25, 0], ["Mg", "4k", 0.2495, 0.2495, 0.5], ["Mg", "8s", 0.2495, 0, 0.2506], ["Mg", "8t", 0.25, 0.5, 0.2502], ["Ni", "1b", 0, 0, 0.5], ["Co", "1d", 0.5, 0.5, 0.5], ["O", "2g", 0, 0, 0.2488], ["O", "2h", 0.5, 0.5, 0.2471], ["O", "4i", 0, 0.5, 0.25], ["O", "4l", 0.2498, 0, 0], ["O", "4m", 0.251, 0, 0.5], ["O", "4n", 0.2498, 0.5, 0], ["O", "4o", 0.2469, 0.5, 0.5], ["O", "8r", 0.25, 0.25, 0.2504]], "relaxed_in": "r²SCAN+U (U = 2.4 eV on Ni and 2.3 eV on Co)", "starting_structure": "a calculated one from the Materials Project"}, "values": {"filled_shells": {"Ni 3d": {"electrons_per_atom": 8.2, "centre_eV": -2.76, "lower_mark_eV": -5.2, "upper_mark_eV": -0.8}, "Co 3d": {"electrons_per_atom": 7.2, "centre_eV": -2.31, "lower_mark_eV": -5.0, "upper_mark_eV": 0.0}, "O 2p": {"electrons_per_atom": 5.5, "centre_eV": -2.57, "lower_mark_eV": -4.6, "upper_mark_eV": -1.2}}, "shares_within_0.3_eV_of_the_valence_band_top_percent": {"Co 3d": 50, "O 2p": 47, "the rest": 2}, "shares_within_0.3_eV_of_the_conduction_band_bottom_percent": {"Co 3d": 93, "O 2p": 5, "the rest": 2}, "shares_of_the_highest_filled_state_percent": {"Co 3d": 69, "O 2p": 29, "Ni 3d": 1, "the rest": 1}, "shares_of_the_lowest_empty_state_percent": {"Co 3d": 93, "O 2p": 5, "the rest": 2}, "other_spins_edge_below_the_valence_band_top_eV": 0.07, "other_spins_edge_above_the_conduction_band_bottom_eV": 0.44, "top_and_bottom_have_opposite_spins": false}, "ground_state": {"method": "r²SCAN+U", "program": "our DFT code", "energy_above_hull_meV_per_atom": 1, "magnetic_order": "ferrimagnetic", "kind_of_order_is_decided_in_this_method": false}, "notes_on_the_results": {"notes": ["The remaining notes are on the crystal's structure and ground state.", "The magnetic order is undecided, since the lowest states are too close to rank with confidence.", "The electrons with a U may settle in several states, and this is the lowest that a search found in this cell."]}, "run_times": {"this_property": ["Our DFT code, r²SCAN+U single point with density of states (64 atoms, 3×3×3 k-mesh, 7×7×7 k-mesh for the density of states, spin-polarised): 10 min on 16 vCPUs (Intel Xeon)."]}}